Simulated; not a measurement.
{"formula": "Al(OH)3", "space_group": "P2_1/c", "property": "Bader charges", "method": {"name": "r²SCAN+rVV10, with Bader's analysis of the density", "program": "our DFT code", "known_error": "In our tests on over 100 crystals, our DFT code's and VASP's mean charges of an element differed by 0.01 e in the median, and by about 0.3 e at most, in perchlorates, where our DFT code's match a calculation with all the electrons."}, "notes": ["Sites are numbered by element in the order of the structure's list, and are given only where an element's atoms differ by 0.05 e or more.", "A Bader charge is not an oxidation state: in a salt it's usually smaller, and in an alloy it also counts how the atoms share the space.", "Our own script averages the atoms' charges, and gives any maximum of the density on a bond between two like atoms of a non-metal or metalloid to those atoms.", "The remaining notes are on the crystal's structure and ground state.", "A real form can lie above another if it is made at high pressure or temperature. DFT can also misrank two forms, as r²SCAN puts rutile above anatase, and hcp Co above bcc.", "The gap in r²SCAN+rVV10 is typically 20 to 30% too narrow, by our tests."], "values": {"mean_charges_e": {"Al": 2.6, "O": -1.48, "H": 0.61}, "charges_of_unlike_sites_e": {"O1": -1.52, "O2": -1.5, "O3": -1.44, "O4": -1.47, "O5": -1.46, "O6": -1.49, "H1": 0.64, "H2": 0.61, "H3": 0.63, "H4": 0.58, "H5": 0.59, "H6": 0.63}, "mean_basin_volumes_Å3": {"Al": 3.2, "O": 14.3, "H": 1.9}}, "structure": {"cell": {"a": 8.594, "b": 5.033, "c": 12.424, "beta": 129.73}, "sites": [["Al", "4e", 0.163, 0.0254, 0.4978], ["Al", "4e", 0.33, 0.5327, 0.4979], ["O", "4e", 0.0929, 0.7177, 0.393], ["O", "4e", 0.1061, 0.6361, 0.1061], ["O", "4e", 0.21, 0.2188, 0.3873], ["O", "4e", 0.2734, 0.152, 0.1047], ["O", "4e", 0.4117, 0.6329, 0.3916], ["O", "4e", 0.4275, 0.6439, 0.1038], ["H", "4e", -0.0036, 0.7209, 0.2908], ["H", "4e", 0.1759, 0.0531, 0.1043], ["H", "4e", 0.2038, 0.611, 0.2072], ["H", "4e", 0.2993, 0.1403, 0.3742], ["H", "4e", 0.4365, 0.6817, 0.8853], ["H", "4e", 0.4857, 0.1593, 0.2941]], "relaxed_in": "r²SCAN+rVV10", "starting_structure": "a measured one from the Crystallography Open Database"}, "ground_state": {"method": "r²SCAN+rVV10", "program": "our DFT code", "energy_above_hull_meV_per_atom": 12, "magnetic_order": "none"}, "notes_on_the_results": {"notes": ["The remaining notes are on the crystal's structure and ground state.", "The crystal lies 12 meV per atom above another structure of this formula, one from the Materials Project in space group P2_12_12_1."]}, "run_times": {"this_property": ["Our DFT code, r²SCAN+rVV10 single point with Bader charges (56 atoms, 90 k-points): 23 s on 16 vCPUs (AMD EPYC)."]}}